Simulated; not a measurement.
{"step": "CH3C(CH)O* → CH2C(CH)O* + H*", "face": "η₂-CuAl(001)", "about": "Part of a network of reactions for the thermal atomic layer deposition of CuAl on itself. The slab was cut from the crystal at rev-vdW-DF2's lattice (a = 12.064, b = 4.085, c = 6.914 Å), and is 11.3 Å thick, with its lowest 70% of atoms held and Al and Cu outermost. That cell is monoclinic, with β = 124.9°. In rev-vdW-DF2 it had the lowest surface energy of 43 endings of 6 low-index faces that aren't polar, each in its smallest cell, at chemical potentials midway between those of the film's equilibria with its two neighbouring solids. In rev-vdW-DF2's tests of this slab with Cl, CO and an adatom, a finer k-mesh than the energies' moved an energy of adsorption by up to 0.02 eV (1.6%), a wider cell (where the site was the same) by 0.01 eV (1.1%), and more held layers by 0.05 eV (3.6%), where the percentages are of those energies' mean size. The film is taken to be this form of the crystal, though it may grow in another, or be amorphous.", "method": "Plane-wave PAW DFT in our DFT code. rev-vdW-DF2 made the structures and vibrations, from starts that learned potentials proposed, and r²SCAN+rVV10, optB88-vdW and RPBE are single points on those structures. optB88-vdW is close kin to rev-vdW-DF2, so their agreement shows little, and RPBE has no dispersion, so it binds large fragments too weakly. A star marks what is adsorbed. Each fragment is alone in its cell on a clean face, where a film that grows is crowded and rough. Energies are electronic, with no zero-point energy unless they say so. The slab is Al60Cu55, with its lowest 80 atoms held, in a cell of 1.23 nm² by 30 Å, with a dipole correction. Its k-mesh is 2×2 shifted for structures and 3×3 shifted for energies, which are extrapolated from a Gaussian smearing of 0.2 eV. Each energy had a search for lower electronic states. rev-vdW-DF2's also tested for a magnet, and the other methods have spin only where it found one. Wavenumbers are with the slab held still, so by the reduced mass the stretch of a bond to one of its atoms is too low, by up to about half where that atom is much the lighter. Reactants and products are each at their lowest found, and apart, from runs that aren't among those timed here. Atoms count as bonded within 1.22 times the sum of their covalent radii plus 0.1 Å, and hollows of different stacking aren't told apart.", "search": "The learned potential PET-MAD began 18 scans and 40 guesses with the bonds half made, and refined the lowest, which it also tried at 24 other places. Another learned potential climbed from 32 copies of the lowest tops. DFT tried 3 of the lowest paths, and a lower one may exist. Moves between sites and conformers are taken to be faster than the step. One calculator jumped between all these structures, which is the likely cause of any warning on its trajectory's energy.", "known_errors": ["Against 15 barriers of small molecules on Ru, Rh, Ir and NiAl, derived from measurements (three are those of functionals that match molecular beams, one of them RPBE), the mean absolute error was 0.41 eV (46% of the mean size) in rev-vdW-DF2, 0.50 (55%) in r²SCAN+rVV10, 0.35 (39%) in optB88-vdW and 0.16 (18%) in RPBE. On average rev-vdW-DF2 put the 7 from the gas 0.56 eV (77%) too low, the 5 splittings on the surface 0.29 eV (31%) too low and the 3 recombinations 0.28 eV (22%) too high. In rev-vdW-DF2, 29 differences between them of over 0.2 eV (0.87 on average) were 58% off, and 86% had the right sign. So rev-vdW-DF2 missed our pass mark (0.2 eV and 25%, with differences under 50% off and 85% right in sign). RPBE met it. Trends between faces are barely tested. No measured case had a halogen, a precursor or a large ligand, or was on Mo or a silicide.", "A random 162 steps were searched again on PET-MAD alone, about three times as hard and from another seed. In rev-vdW-DF2 its top was over 0.1 eV lower (about 14% of a typical barrier) in 24, and that much higher in 11. Only 10 of the lower ones were converged saddles that lead to the products, and those were at most 0.5 eV lower.", "As a test of the program alone, VASP made r²SCAN+rVV10 single points on the same structures for 1099 steps of smaller fragments without spin. Its barriers differed from our DFT code's by a mean 0.004 eV (0.6% of their mean size), and by at most 0.03."], "outcome": "The top is a saddle that was converged on DFT's forces, with a negative curvature along its mode. DFT relaxations from its two sides gave the structures before and after it. Those could stop at 0.05 eV/Å, so either may be a shelf and no true minimum.", "top_above_the_reactants_eV": {"rev-vdW-DF2": 1.35, "r²SCAN+rVV10": 1.47, "optB88-vdW": 1.36, "RPBE": 1.59, "range": "0.24 eV, 17% of their mean size (0.12 eV without RPBE)"}, "reaction_energy_eV": {"rev-vdW-DF2": 0.34, "r²SCAN+rVV10": 0.31, "optB88-vdW": 0.3, "RPBE": 0.63, "range": "0.33 eV, 84% of their mean size (0.04 eV without RPBE)", "signs": "agree"}, "rates": {"about": "By transition-state theory, at kT/h over the highest in free energy of the top and the two sides, with no tunnelling, diffusion or count of equivalent paths. Where two fragments meet, a constant is per site, and is to be multiplied by both coverages. The adsorbate's atoms vibrate harmonically on a rigid slab, with imaginary modes and those under 50 cm⁻¹ raised to that, which understates the entropy of what is loosely bound.", "°C": [200, 300, 400], "forward": {"rev-vdW-DF2_zero_point_change_to_the_top_eV": -0.19, "rev-vdW-DF2_prefactor_over_the_top_at_300_°C_per_s": "6.2e+11", "log10_rate_constant_per_s": {"rev-vdW-DF2": [-0.7, 1.5, 3.1], "r²SCAN+rVV10": [-1.9, 0.5, 2.2], "optB88-vdW": [-0.8, 1.4, 3.0], "RPBE": [-3.2, -0.5, 1.3], "range": [2.5, 2.0, 1.8], "range_without_RPBE": [1.2, 1.0, 0.9]}}, "backward": {"rev-vdW-DF2_zero_point_change_to_the_top_eV": -0.04, "rev-vdW-DF2_prefactor_over_the_top_at_300_°C_per_s": "7.0e+12", "log10_rate_constant_per_s": {"rev-vdW-DF2": [2.5, 4.3, 5.6], "r²SCAN+rVV10": [0.9, 3.0, 4.5], "optB88-vdW": [2.0, 3.9, 5.2], "RPBE": [3.0, 4.8, 6.0], "range": [2.1, 1.8, 1.5], "range_without_RPBE": [1.6, 1.3, 1.1]}}}, "in_rev-vdW-DF2": {"apart": {"CH3C(CH)O*": "C to 2 Al; O to 1 Al", "CH2C(CH)O*": "C to 1 Al and 1 Cu; C to 1 Al; O to 1 Al", "H*": "H to 1 Al"}, "along_the_path": {"before": {"eV_against_the_top_on_the_structures_mesh": -1.39, "parting_C4–H5_Å": 1.1, "bonded": "C to 2 Al; O to 1 Al"}, "top": {"eV_against_the_top_on_the_structures_mesh": 0.0, "parting_C4–H5_Å": 1.94, "bonded": "C to 2 Al; H to 1 Cu; O to 1 Al"}, "after": {"eV_against_the_top_on_the_structures_mesh": -0.17, "parting_C4–H5_Å": 3.26, "bonded": "C to 2 Al; H to 1 Al and 1 Cu; O to 1 Al"}}, "at_the_top": {"bonds_to_the_slab_Å": {"C1–Al(s)": [2.02, 2.15], "H5–Cu(s)": [1.61], "O8–Al(s)": [1.78]}, "own_bonds_Å": {"C1–H2": 1.1, "C1–C3": 1.46, "C3–C4": 1.38, "C4–H6": 1.09, "C4–H7": 1.09, "C3–O8": 1.35}, "bader_charge_e": -2.04, "bader_charges_e": {"C1": -1.14, "H2": 0.02, "C3": 0.59, "C4": -0.07, "H5": -0.14, "H6": 0.04, "H7": 0.03, "O8": -1.36}, "work_function_eV": {"clean": 4.09, "with_it": 4.31}, "d_band_centre_of_the_bonded_atoms_when_clean_eV": -3.45, "largest_move_of_a_slab_atom_Å": 0.55, "wavenumbers_cm-1": "231i 109 155 260 331 384 434 517 607 630 679 702 730 757 911 980 1059 1126 1250 1359 1498 2953 3057 3152", "structure_Å": "C1 0.00 0.00 1.64; H2 -0.51 0.70 2.32; C3 0.44 -1.23 2.29; C4 -0.32 -1.96 3.17; H5 -0.97 -2.67 1.49; H6 0.06 -2.89 3.59; H7 -1.23 -1.53 3.60; O8 1.54 -1.83 1.78; Al(s) 1.22 0.79 0.24; Al(s) -1.57 -0.59 0.31; Cu(s) -0.94 -3.01 -0.08; Al(s) 1.57 -2.70 0.23"}}, "run_times": ["a search for a fragment's poses with the learned potential PET-MAD (123 atoms): 952 s on 16 vCPUs (AMD EPYC).", "a search for a step's saddles with the learned potential PET-MAD (123 atoms): 1,147 s on 16 vCPUs (Intel Xeon).", "rev-vdW-DF2 search for a saddle and its ends in our DFT code, with the learned potential PET-MAD choosing the steps (123 atoms): 2,557 s on 16 vCPUs (Intel Xeon).", "rev-vdW-DF2 relaxation of a slab in our DFT code (115 atoms): 109 s on 16 vCPUs (Intel Xeon).", "rev-vdW-DF2 single point on a slab in our DFT code, with a search for lower electronic states, 3 runs (115 to 123 atoms): 36 to 523 s each on 16 vCPUs (AMD EPYC).", "r²SCAN+rVV10 single point on a slab in our DFT code, with a search for lower electronic states, 2 runs (115 to 123 atoms): 228 to 327 s each on 16 vCPUs (AMD EPYC).", "optB88-vdW single point on a slab in our DFT code, with a search for lower electronic states, 2 runs (115 to 123 atoms): 89 to 135 s each on 16 vCPUs (AMD EPYC, Intel Xeon).", "RPBE single point on a slab in our DFT code, with a search for lower electronic states, 2 runs (115 to 123 atoms): 85 to 124 s each on 16 vCPUs (AMD EPYC, Intel Xeon).", "searches for saddles and their ends with a learned potential, and not DFT (123 atoms): 21 s on one shared H100.", "rev-vdW-DF2 force constants of an adsorbate by finite differences in our DFT code, 2 runs (123 atoms): 564 to 657 s each on 16 vCPUs (AMD EPYC)."]}